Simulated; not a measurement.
{"formula": "SiP2O7", "space_group": "Pa-3", "property": "the electronic and static permittivities, Born charges and optical vibrations at Γ", "method": {"name": "the dielectric response, starting from the crystal as relaxed in r²SCAN0", "program": "our DFT code", "run_in": "r²SCAN0", "as_run": ["Our DFT code calculated the response to a field and the vibrations at Γ by perturbation theory in r²SCAN0, for the relaxed crystal."], "by_quantity": ["birefringence: r²SCAN0, of the electrons alone, at long wavelengths; in size", "refractive index: r²SCAN0, of the electrons alone, at long wavelengths"], "in_general": "Perturbation theory gives the electronic permittivity and, except in most magnets, the Born charges. Where it can't take the ground state's functional, another stands in. Harmonic vibrations give the ions' part. Against measurements, r²SCAN's electronic permittivity was typically 5% off (HSE06's 2%), at worst 31% high or 66% low, and the top frequency 3%. Across 120 crystals, r²SCAN's static permittivity was typically 4% off below 20, and 21% above. Our DFT code gives the electrons' response and force constants. A repeat uses VASP. Our own scripts take slopes where runs give only forces or Berry phases, impose symmetry and sum rules, find the modes, and apply Gonze and Lee's formulas.", "caveats": ["This is the small average cell, with straight P–O–P links. The real cubic crystal has a cell 27 times as large, in which most are bent."]}, "notes": ["Our DFT code calculated the response to a field and the vibrations at Γ by perturbation theory in r²SCAN0, for the relaxed crystal."], "structure": {"cell": {"a": 7.625}, "sites": [["Si", "4a", 0, 0, 0], ["P", "8c", 0.381, 0.381, 0.381], ["O", "4b", 0.5, 0.5, 0.5], ["O", "24d", 0.061, 0.6952, 0.3992]], "relaxed_in": "r²SCAN0", "starting_structure": "a calculated one from the Materials Project"}, "values": {"electronic_permittivity": 2.46, "static_permittivity": 6.1, "refractive_index": 1.567, "birefringence": 0, "lowest_optical_vibration_at_Γ_in_cm⁻¹": 98, "highest_vibration_at_Γ_without_the_longitudinal_shift_in_cm⁻¹": 1408, "highest_vibration_at_Γ_with_the_longitudinal_shift_in_cm⁻¹": 1408}, "notes_on_the_results": {"notes": ["Electronic permittivity ε∞, with the ions held: 2.46. Well below the gap and above the vibrations, the mean gives a refractive index of 1.567.", "Born charges in e, as means over directions: Si +4.53, P +3.97, O1 −1.92 (principal values −3.86, −0.94 and −0.94), O2 −1.76 (principal values −3.03, −1.15 and −1.10).", "Static permittivity, with the ions free and the cell held: 6.08. Of the 3.63 that the ions add to the mean, 1.43 comes from the vibration at 470 cm⁻¹ (kinetic energy 63% O, 21% Si and 15% P), 1.26 from that at 460 cm⁻¹ (59% O and 35% Si) and 0.41 from that at 1243 cm⁻¹ (66% O and 34% P). The polar vibrations' mean frequency, weighted by what each adds and taken over inverse squares, is 506 cm⁻¹. That leaves out those under 280 cm⁻¹, which together add only 0.10.", "Optical vibrations at Γ, without the longitudinal shift, run from 98 to 1408 cm⁻¹, and number 117. The lowest one's kinetic energy is 99% O, and the highest one's 70% O and 30% P. With the field that a long polar wave brings, the polar vibrations reach 1393 cm⁻¹ at most, so the highest frequency is still the 1408 of one that isn't polar."]}, "run_times": {"this_calculation": ["Our DFT code, r²SCAN0 DFPT Γ-point phonons with their ground state (40 atoms, 3×3×3 k-mesh): 20 min on 32 vCPUs (AMD EPYC).", "Our DFT code, r²SCAN0 single point (40 atoms, 2×2×2 k-mesh): 10 s on 16 vCPUs (AMD EPYC).", "Our DFT code, r²SCAN0 DFPT permittivity and Born charges with their ground state (40 atoms, 2×2×2 k-mesh): 2.5 min on 16 vCPUs (AMD EPYC).", "Together these used 12 vCPU-hours."]}}